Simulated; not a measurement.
{"formula": "Cu6Zn3Sn3Se4S8", "space_group": "Cm", "property": "point defect", "of": {"defect": "Cu vacancy", "site": ["Cu", "4b", 0.1628, 0.2498, 0.3289]}, "method": {"name": "HSE06 supercell at one k-point, with the atoms held where r²SCAN left them after a search in PBEsol, and corrected for its size", "program": "VASP 6.6.1, with our DFT code for the band gap and the permittivities, and pydefect 0.10.1 for the correction"}, "notes": ["A shallow level's depth isn't the hybrid's own, since the model takes its mass and permittivity from the study in r²SCAN.", "The remaining notes are on the crystal's structure and ground state.", "r²SCAN puts Cu's and Ag's filled d levels too high, so such a compound's gap is typically 0.6 to 1.1 eV too narrow, and can close."], "caution": "Some of these results are doubtful; see the notes after them.", "values": {"host_band_gap_eV": 0.93, "stable_charges": [0, -1], "transition_levels": [{"charges": "0/-1", "above_valence_band_eV": 0.05, "below_conduction_band_eV": 0.88, "kind": "shallow acceptor"}]}, "structure": {"cell": {"a": 7.799, "b": 7.742, "c": 17.033, "beta": 103.3}, "sites": [["Cu", "4b", 0, 0.2345, 0], ["Cu", "4b", 0.1628, 0.2498, 0.3289], ["Cu", "4b", 0.3354, 0.2361, 0.6698], ["Zn", "2a", 0.1785, 0, 0.8422], ["Zn", "2a", 0.507, 0, 0.5133], ["Zn", "2a", 0.8412, 0, 0.1723], ["Sn", "2a", 0.0023, 0, 0.5086], ["Sn", "2a", 0.3323, 0, 0.1702], ["Sn", "2a", 0.6662, 0, 0.8401], ["Se", "2a", 0.2189, 0, 0.4168], ["Se", "2a", 0.5495, 0, 0.0791], ["Se", "2a", 0.695, 0, 0.4161], ["Se", "2a", 0.8852, 0, 0.7499], ["S", "2a", 0.0335, 0, 0.084], ["S", "2a", 0.3686, 0, 0.7529], ["S", "4b", 0.0493, 0.2551, 0.5973], ["S", "4b", 0.2141, 0.2437, 0.9275], ["S", "4b", 0.3772, 0.2565, 0.2578]], "relaxed_in": "r²SCAN", "starting_structure": "a calculated one from the Materials Project"}, "ground_state": {"method": "r²SCAN", "program": "our DFT code", "energy_above_hull_meV_per_atom": 18, "magnetic_order": "none"}, "notes_on_the_results": {"notes": ["Charges from +1 to −1 were calculated, in a supercell of 96 atoms whose images lie 11.0 Å apart. There, at one mean-value k-point, away from Γ, VASP relaxed eight defect structures with PBEsol, and then, with r²SCAN, the best at each charge that the defect held. A relaxation stops, often at its first step in the second functional, once it is predicted to gain under 4 meV more in the first or 8 meV in the second, and that gain is counted. One that runs out of steps may have up to 50 meV left. The size correction (after Kumagai and Oba) uses a static permittivity of 10.9 to 12.0 by axis, from our DFT code's perturbation theory with r²SCAN. That functional gives this crystal a direct gap of only 0.19 eV, so the permittivity is a rough one, from a coarse k-mesh that avoids the points of high symmetry. Of three sites it is on the one that is lowest at a charge of −1, by 0.09 and 0.10 eV in PBEsol. Its other charges were started only there, and on another site its levels may differ.", "VASP then ran HSE06 on two of the defect's structures and on the perfect cell, with the atoms held. Those are the states that were stable in r²SCAN or might become so, and the hybrid hasn't tested any other charge. The valence-band top is the perfect cell's highest level, moved by r²SCAN's step from its k-point to the true top, and the gap of 0.9 eV is HSE06's by our DFT code. These values leave out spin–orbit coupling, which hardly changes the ground state's gap.", "As the Fermi level rises through the gap, the defect's charge goes from 0 to −1. (0/−1) is shallow: no deeper state of its hole was found, and a hydrogen-like model with a calculated band mass of 0.48 free-electron masses binds it by roughly 0.05 eV. No positive state was found to be stable in the gap.", "Counting from the valence-band top, the study from r²SCAN's energies, in the same gap, has (0/−1) shallow, about 0.05 eV from the valence-band top by a hydrogen-like model.", "At a charge of −1, its 2 nearest S (at first 2.28 Å away) move by under 0.05 Å on average, and its 2 nearest Se (at first 2.42 Å away) move about 0.15 Å inwards.", "In HSE06 some of the charge is in a band at a charge of 0, so that state is left out.", "These further numbers aren't settled. A state at a charge of 0 isn't counted, since some of the charge is in a band. If it is counted, then by HSE06's own states, at 0 and −1, (0/−1) lies 0.06 eV above the valence-band top. The energy of so spread a hole depends on the cell. At its one k-point, the perfect crystal's highest filled level lies 0.11 eV below the valence-band top, and the hole gains up to 0.07 eV by exchange with itself.", "The remaining notes are on the crystal's structure and ground state.", "The ground state's band edges weren't searched for again with spin–orbit coupling, so its gap with that may be too wide."], "on_the_method": {"known_error": "This sort of defect wasn't checked systematically, but donors' levels deeper than 0.1 eV were 0.3 eV from measured ones on average, and anion vacancies' 0.5 eV."}}, "run_times": {"this_property": ["Our DFT code, r²SCAN single point (24 atoms, 24 k-points): 33 s on 4 vCPUs (AMD EPYC).", "Our DFT code, HSE06 single point with band energies, 2 runs (24 atoms, 48 k-points): 6.8 min (bands at 1 k-point) and 8.6 min (bands at 5 k-points) on 32 vCPUs (AMD EPYC).", "Our DFT code, HSE06 single point (24 atoms, 48 k-points): 6.0 min on 32 vCPUs (AMD EPYC).", "Our DFT code, r²SCAN single point with band energies (24 atoms, 48 k-points, bands at 4 k-points): 16 s on 16 vCPUs (AMD EPYC).", "Our DFT code, r²SCAN DFPT permittivity and Born charges with their ground state (24 atoms, 18 k-points): 13 min on 16 vCPUs (AMD EPYC).", "Our DFT code, r²SCAN DFPT Γ-point phonons with their ground state (24 atoms, 18 k-points): 2.9 h on 16 vCPUs (AMD EPYC).", "pydefect, finite-size charge corrections, 8 runs: 2 to 4 s each on 4 vCPUs, summing to 23 s.", "Its runs, timed or not, include those on the perfect crystal, and the semilocal search for the defect's structures."]}}